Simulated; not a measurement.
{"formula": "CaZn3Al2", "space_group": "Cmcm", "property": "orbital make-up of the electronic states", "method": {"name": "r²SCAN, with Löwdin's projections of the states", "program": "our DFT code", "known_error": "In our tests on 61 crystals, our DFT code and VASP agreed within 0.05 eV on a centre and 1 point on a share nine times in ten, but another choice of orbitals often changes a share by 10 to 60% of itself, and typically moves a centre by 0.1 eV, or by 0.3 for an early metal's d and 0.7 for a metal's p."}, "notes": ["Our DFT code projects the states on free atoms' orbitals, made orthogonal by Löwdin's method, and our own script averages over energy, so counts and shares are approximate.", "A shell's centre is the mean energy of the middle 80% of its filled states, over all its element's atoms, and its marks are the means around their 10% and 90% points. Its count includes its share of the bonds, so a formally empty shell has one too.", "In our tests against measurement (in arXiv:1505.05245 and arXiv:2007.11150), r²SCAN put the d states of Zn and Cd 1.6 to 3.2 eV too high.", "Energies are from the Fermi level, and states are counted down to −17 eV. A shell may have gaps between its marks, so its centre is a mean and needn't be a level. Weight in a distant band can pull a mark far out, and the centre too.", "Densities of states are of both spins, and are converged to about 5%, except beside narrow peaks and in dips. Those at the Fermi level are averaged over about 0.1 eV, so beside a steep edge they take in its tail.", "The empty d shell of Ca is projected on for the shares, and not for the counts.", "The d shell of Ca is wide enough to take in part of the neighbours' states, so its weight at the Fermi level can be too high."], "caution": "Some of these results are doubtful; see the notes after them.", "structure": {"cell": {"a": 9.768, "b": 8.266, "c": 5.486}, "sites": [["Ca", "4c", 0, 0.1754, 0.25], ["Zn", "4c", 0, 0.5549, 0.25], ["Zn", "8g", 0.153, 0.7901, 0.25], ["Al", "8e", 0.2807, 0, 0]], "relaxed_in": "r²SCAN", "starting_structure": "a calculated one from the Alexandria database"}, "values": {"filled_shells": {"Zn 3d": {"electrons_per_atom": 10.0, "centre_eV": -7.97, "lower_mark_eV": -8.5, "upper_mark_eV": -7.6}, "Al 3p": {"electrons_per_atom": 3.2, "centre_eV": -3.56, "lower_mark_eV": -7.7, "upper_mark_eV": -0.9}}, "states_at_the_fermi_level_per_eV_per_atom": 0.22, "mean_states_per_eV_per_atom_in_ranges_from_the_fermi_level": {"−1.5 to 0 eV": 0.29, "−0.3 to 0 eV": 0.2, "0 to 0.3 eV": 0.23, "0 to 1.5 eV": 0.37}, "shares_at_the_fermi_level_percent": {"Al 3p": 29, "Ca 3d": 20, "Zn 3d": 2, "the rest": 49}, "states_at_the_fermi_level_per_eV_per_atom_of_its_element": {"Ca 3d": 0.26, "Zn 3d": 0.007, "Al 3p": 0.19}}, "ground_state": {"method": "r²SCAN", "program": "our DFT code", "energy_above_hull_meV_per_atom": 78, "magnetic_order": "none"}, "notes_on_the_results": {"notes": ["Within 1.5 eV of the Fermi level the density of states, per eV and atom and averaged over about 0.1 eV, is highest (0.48) at +1.35 eV. Within 1.5 eV of the Fermi level it is lowest (0.20) at −0.20 eV.", "The rest of the states lies in shells that aren't named, such as most elements' outer s, or in no orbital, as between the atoms. At the Fermi level it is so large that the named shells are a poor description. Most metals' empty p shells aren't projected on, so their neighbours' counts and shares take in part of that weight."]}, "run_times": {"this_property": ["Our DFT code, r²SCAN single point with density of states, 2 runs (12 atoms, 252 k-points, 1,452-point k-mesh for the density of states): 27 to 28 s each on 16 vCPUs (AMD EPYC).", "Of these, the runs added for the analysis of the shells (methods run: r²SCAN) used 7.2 vCPU-minutes.", "Of these, the runs added for the analysis of the Fermi level (methods run: r²SCAN) used 7.5 vCPU-minutes.", "A calculation may also rest on runs that weren't added for it."]}}